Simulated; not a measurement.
{"material": "Si₀.₃₇₅Ge₀.₆₂₅/Si₀.₆₅₆₂₅Ge₀.₃₁₂₅Sn₀.₀₃₁₂₅ on Si(001)", "family": "junctions of silicon, germanium and tin", "design": {"substrate": "Si", "face": "001", "first": "Si0.375Ge0.625", "second": "Si0.65625Ge0.3125Sn0.03125"}, "junction": "Si₀.₃₇₅Ge₀.₆₂₅/Si₀.₆₅₆₂₅Ge₀.₃₁₂₅Sn₀.₀₃₁₂₅ on Si(001)", "substrate": "Si", "face": "001", "method": "VASP. Each layer is strained to the substrate's lattice and relaxed in r²SCAN+rVV10. Its band edges are HSE06's, plus the shift that spin–orbit coupling gives the valence edge in r²SCAN. A superlattice of the two, relaxed in r²SCAN, lines them up. An alloy's conduction edge is the centre of its lowest unfolded valley. Its valence edge comes from the centre of its cell's three top levels, split again by the standard three-band formula, with its parents' calculated splitting under this strain and the cell's own strength of spin–orbit coupling.", "check_against_measurements": {"summary": "Against 19 measured junctions on (001), the barrier for holes missed by 0.10 eV on average, which passed narrowly. Most were measured by only one laboratory each, 17 have pure silicon as one side, and only three differ in tin, by up to 10%. The four barriers for electrons all join silicon to alloys with at most 35% germanium, so those in germanium-rich or tin alloys are unchecked, as are junctions of germanium with its tin alloys, the (110) face and the gaps.", "properties": {"barrier for holes": {"bar": "met", "least_change_taken_as_resolved": "0.2 eV"}, "barrier for electrons": {"bar": "missed, with only four measured junctions against the six needed, though those were 0.05 eV off on average", "least_change_taken_as_resolved": "0.2 eV"}}}, "limits": "The atoms are at rest and the interfaces abrupt. Each layer is taken as coherent and uniform, whether or not it could be grown so. This method's gaps are mostly too small, by up to about 0.3 eV in cubic III–V compounds, 0.5 in cubic II–VI ones and 0.9 in ZnO, so it can close a narrow gap that is really open. Against the centre of the top levels in cells of 256 atoms, in r²SCAN without spin–orbit coupling, an alloy's valence edge was mostly within 0.04 eV, but up to 0.12 too low in alloys of very unlike anions, whose highest, partly localised level lay up to 0.18 above it. The small cell also mixes the valleys, so the conduction edge can lie 0.3 eV above the cell's lowest level, and is then uncertain by about 0.1.", "definition": "A barrier is the step in energy that a carrier meets in passing from the first layer into the second, as the mean of the superlattice's two interfaces. For electrons it is the second layer's conduction edge less the first's, and for holes the first layer's valence edge less the second's.", "barriers_eV": {"HSE06": {"electrons": -0.139, "holes": 0.196}, "HSE06 with spin–orbit coupling": {"electrons": -0.139, "holes": 0.21}}, "alignment_as_calculated": "of type II, with electrons in the second layer and holes in the first, whose edges lie 0.55 eV apart, though its smaller barrier is near enough to zero for the method's error to change the type", "first_layer": {"material": "Si0.375Ge0.625", "cell": "one special quasirandom structure of 32 atoms", "unstrained_a_by_Vegards_law_A": 5.568, "mean_strain_in_plane_percent": -2.44, "strain_along_growth_axis_percent": 1.58, "mean_tensile_stress_in_plane_GPa": -4.0, "mean_bond_lengths_A": {"Ge–Ge": 2.414, "Si–Ge": 2.374, "Si–Si": 2.342}, "band_gap_eV": {"HSE06": 0.762, "HSE06 with spin–orbit coupling": 0.693}, "HSE06_valleys_above_conduction_edge_eV": {"Δ": [0.0, 0.0, 0.35], "X": [0.14, 0.14, 0.43], "L": [0.5, 0.47, 0.49, 0.51], "Γ": [1.54]}, "splitting_of_top_two_valence_bands_from_its_parents_under_this_strain_eV": 0.109, "small_cells_own_highest_level_above_the_valence_edge_eV": 0.002, "structure_before_relaxing": {"cell_A": [[7.682, 0.0, 0.0], [0.0, 7.682, 0.0], [0.0, 0.0, 11.398]], "symbols": ["Si", "Ge", "Ge", "Ge", "Ge", "Ge", "Si", "Ge", "Si", "Ge", "Si", "Ge", "Ge", "Ge", "Ge", "Ge", "Si", "Si", "Si", "Ge", "Ge", "Ge", "Ge", "Si", "Si", "Ge", "Ge", "Si", "Ge", "Si", "Ge", "Si"], "positions_A": [[0.0, 0.0, 0.712], [1.92, 0.0, 2.137], [1.92, 1.92, 3.562], [0.0, 1.92, 4.987], [0.0, 0.0, 6.411], [1.92, 0.0, 7.836], [1.92, 1.92, 9.261], [0.0, 1.92, 10.686], [0.0, 3.841, 0.712], [1.92, 3.841, 2.137], [1.92, 5.762, 3.562], [0.0, 5.762, 4.987], [0.0, 3.841, 6.411], [1.92, 3.841, 7.836], [1.92, 5.762, 9.261], [0.0, 5.762, 10.686], [3.841, 0.0, 0.712], [5.762, 0.0, 2.137], [5.762, 1.92, 3.562], [3.841, 1.92, 4.987], [3.841, 0.0, 6.411], [5.762, 0.0, 7.836], [5.762, 1.92, 9.261], [3.841, 1.92, 10.686], [3.841, 3.841, 0.712], [5.762, 3.841, 2.137], [5.762, 5.762, 3.562], [3.841, 5.762, 4.987], [3.841, 3.841, 6.411], [5.762, 3.841, 7.836], [5.762, 5.762, 9.261], [3.841, 5.762, 10.686]]}, "structure_after_relaxing": {"cell_A": [[7.682, 0.0, 0.0], [0.0, 7.682, 0.0], [0.0, 0.0, 11.312]], "symbols": ["Si", "Ge", "Ge", "Ge", "Ge", "Ge", "Si", "Ge", "Si", "Ge", "Si", "Ge", "Ge", "Ge", "Ge", "Ge", "Si", "Si", "Si", "Ge", "Ge", "Ge", "Ge", "Si", "Si", "Ge", "Ge", "Si", "Ge", "Si", "Ge", "Si"], "positions_A": [[-0.025, 0.002, 0.735], [1.931, -0.03, 2.095], [1.924, 1.925, 3.511], [-0.035, 1.922, 4.915], [0.006, 0.003, 6.367], [1.933, 0.028, 7.812], [1.95, 1.917, 9.237], [0.021, 1.92, 10.632], [0.003, 3.841, 0.717], [1.932, 3.872, 2.091], [1.949, 5.756, 3.531], [0.024, 5.759, 4.922], [-0.025, 3.837, 6.387], [1.932, 3.815, 7.813], [1.946, 5.766, 9.243], [-0.013, 5.763, 10.656], [3.866, 0.004, 0.688], [5.75, 0.023, 2.09], [5.756, 1.897, 3.484], [3.874, 1.922, 4.916], [3.835, -0.024, 6.333], [5.75, -0.008, 7.786], [5.731, 1.946, 9.206], [3.822, 1.92, 10.631], [3.839, 3.838, 0.671], [5.751, 3.815, 2.087], [5.733, 5.786, 3.507], [3.82, 5.758, 4.921], [3.866, 3.864, 6.354], [5.75, 3.848, 7.788], [5.735, 5.735, 9.213], [3.853, 5.763, 10.652]]}}, "second_layer": {"material": "Si0.65625Ge0.3125Sn0.03125", "cell": "one special quasirandom structure of 32 atoms", "unstrained_a_by_Vegards_law_A": 5.534, "mean_strain_in_plane_percent": -1.84, "strain_along_growth_axis_percent": 1.19, "mean_tensile_stress_in_plane_GPa": -3.0, "mean_bond_lengths_A": {"Ge–Ge": 2.412, "Ge–Sn": 2.536, "Si–Ge": 2.387, "Si–Si": 2.34, "Si–Sn": 2.512}, "band_gap_eV": {"HSE06": 0.819, "HSE06 with spin–orbit coupling": 0.764}, "HSE06_valleys_above_conduction_edge_eV": {"Δ": [0.0, 0.0, 0.25], "X": [0.07, 0.07, 0.37], "L": [0.79, 0.79, 0.77, 0.79], "Γ": [2.05]}, "splitting_of_top_two_valence_bands_from_its_parents_under_this_strain_eV": 0.084, "small_cells_own_highest_level_above_the_valence_edge_eV": 0.024, "structure_before_relaxing": {"cell_A": [[7.682, 0.0, 0.0], [0.0, 7.682, 0.0], [0.0, 0.0, 11.263]], "symbols": ["Ge", "Si", "Si", "Si", "Si", "Si", "Si", "Si", "Ge", "Ge", "Si", "Si", "Ge", "Si", "Si", "Si", "Si", "Si", "Si", "Ge", "Si", "Si", "Si", "Ge", "Ge", "Ge", "Si", "Ge", "Si", "Ge", "Si", "Sn"], "positions_A": [[0.0, 0.0, 0.704], [1.92, 0.0, 2.112], [1.92, 1.92, 3.52], [0.0, 1.92, 4.928], [0.0, 0.0, 6.336], [1.92, 0.0, 7.743], [1.92, 1.92, 9.151], [0.0, 1.92, 10.559], [0.0, 3.841, 0.704], [1.92, 3.841, 2.112], [1.92, 5.762, 3.52], [0.0, 5.762, 4.928], [0.0, 3.841, 6.336], [1.92, 3.841, 7.743], [1.92, 5.762, 9.151], [0.0, 5.762, 10.559], [3.841, 0.0, 0.704], [5.762, 0.0, 2.112], [5.762, 1.92, 3.52], [3.841, 1.92, 4.928], [3.841, 0.0, 6.336], [5.762, 0.0, 7.743], [5.762, 1.92, 9.151], [3.841, 1.92, 10.559], [3.841, 3.841, 0.704], [5.762, 3.841, 2.112], [5.762, 5.762, 3.52], [3.841, 5.762, 4.928], [3.841, 3.841, 6.336], [5.762, 3.841, 7.743], [5.762, 5.762, 9.151], [3.841, 5.762, 10.559]]}, "structure_after_relaxing": {"cell_A": [[7.682, 0.0, 0.0], [0.0, 7.682, 0.0], [0.0, 0.0, 11.2]], "symbols": ["Ge", "Si", "Si", "Si", "Si", "Si", "Si", "Si", "Ge", "Ge", "Si", "Si", "Ge", "Si", "Si", "Si", "Si", "Si", "Si", "Ge", "Si", "Si", "Si", "Ge", "Ge", "Ge", "Si", "Ge", "Si", "Ge", "Si", "Sn"], "positions_A": [[0.004, 0.0, 0.689], [1.914, 0.016, 2.139], [1.881, 1.885, 3.534], [0.002, 1.882, 4.892], [0.001, 0.017, 6.279], [1.894, 0.016, 7.664], [1.9, 1.908, 9.071], [0.004, 1.907, 10.453], [0.0, 3.842, 0.637], [1.883, 3.829, 2.166], [1.899, 5.799, 3.515], [0.003, 5.803, 4.891], [0.026, 3.827, 6.242], [1.918, 3.823, 7.688], [1.813, 5.769, 8.984], [0.005, 5.775, 10.444], [3.838, 0.086, 0.834], [5.768, 0.015, 2.139], [5.799, 1.889, 3.538], [3.837, 1.911, 4.916], [3.841, 0.001, 6.347], [5.789, 0.017, 7.665], [5.783, 1.884, 9.092], [3.838, 1.876, 10.487], [3.841, 3.755, 0.783], [5.799, 3.829, 2.166], [5.783, 5.795, 3.519], [3.837, 5.772, 4.918], [3.817, 3.84, 6.318], [5.762, 3.823, 7.691], [5.869, 5.795, 9.007], [3.836, 5.8, 10.482]]}}, "superlattice_before_relaxing": {"cell_A": [[7.682, 0.0, 0.0], [0.0, 7.682, 0.0], [0.0, 0.0, 33.767]], "symbols": ["Si", "Ge", "Ge", "Ge", "Ge", "Ge", "Si", "Ge", "Si", "Ge", "Si", "Ge", "Ge", "Ge", "Ge", "Ge", "Si", "Si", "Si", "Ge", "Ge", "Ge", "Ge", "Si", "Si", "Ge", "Ge", "Si", "Ge", "Si", "Ge", "Si", "Si", "Ge", "Ge", "Ge", "Si", "Ge", "Si", "Ge", "Si", "Si", "Si", "Ge", "Si", "Ge", "Ge", "Si", "Ge", "Si", "Si", "Si", "Si", "Si", "Si", "Si", "Ge", "Ge", "Si", "Si", "Ge", "Si", "Si", "Si", "Si", "Si", "Si", "Ge", "Si", "Si", "Si", "Ge", "Ge", "Ge", "Si", "Ge", "Si", "Ge", "Si", "Sn", "Ge", "Si", "Si", "Si", "Ge", "Ge", "Si", "Si", "Si", "Si", "Si", "Ge", "Ge", "Ge", "Si", "Ge"], "positions_A": [[7.657, 0.002, 0.735], [1.931, 7.652, 2.095], [1.924, 1.925, 3.511], [7.647, 1.922, 4.915], [0.006, 0.003, 6.367], [1.933, 0.028, 7.812], [1.95, 1.917, 9.237], [0.021, 1.92, 10.632], [0.003, 3.841, 0.717], [1.932, 3.872, 2.091], [1.949, 5.756, 3.531], [0.024, 5.759, 4.922], [7.657, 3.837, 6.387], [1.932, 3.815, 7.813], [1.946, 5.766, 9.243], [7.669, 5.763, 10.656], [3.866, 0.004, 0.688], [5.75, 0.023, 2.09], [5.756, 1.897, 3.484], [3.874, 1.922, 4.916], [3.835, 7.658, 6.333], [5.75, 7.674, 7.786], [5.731, 1.946, 9.206], [3.822, 1.92, 10.631], [3.839, 3.838, 0.671], [5.751, 3.815, 2.087], [5.733, 5.786, 3.507], [3.82, 5.758, 4.921], [3.866, 3.864, 6.354], [5.75, 3.848, 7.788], [5.735, 5.735, 9.213], [3.853, 5.763, 10.652], [7.657, 0.002, 12.047], [1.931, 7.652, 13.407], [1.924, 1.925, 14.823], [7.647, 1.922, 16.227], [0.003, 3.841, 12.029], [1.932, 3.872, 13.403], [1.949, 5.756, 14.843], [0.024, 5.759, 16.234], [3.866, 0.004, 12.0], [5.75, 0.023, 13.402], [5.756, 1.897, 14.796], [3.874, 1.922, 16.228], [3.839, 3.838, 11.983], [5.751, 3.815, 13.399], [5.733, 5.786, 14.819], [3.82, 5.758, 16.233], [0.004, 0.0, 17.657], [1.914, 0.016, 19.107], [1.881, 1.885, 20.502], [0.002, 1.882, 21.86], [0.001, 0.017, 23.247], [1.894, 0.016, 24.632], [1.9, 1.908, 26.039], [0.004, 1.907, 27.421], [0.0, 3.842, 17.605], [1.883, 3.829, 19.134], [1.899, 5.799, 20.483], [0.003, 5.803, 21.859], [0.026, 3.827, 23.21], [1.918, 3.823, 24.656], [1.813, 5.769, 25.952], [0.005, 5.775, 27.412], [3.838, 0.086, 17.802], [5.768, 0.015, 19.107], [5.799, 1.889, 20.506], [3.837, 1.911, 21.884], [3.841, 0.001, 23.315], [5.789, 0.017, 24.633], [5.783, 1.884, 26.06], [3.838, 1.876, 27.455], [3.841, 3.755, 17.751], [5.799, 3.829, 19.134], [5.783, 5.795, 20.487], [3.837, 5.772, 21.886], [3.817, 3.84, 23.286], [5.762, 3.823, 24.659], [5.869, 5.795, 25.975], [3.836, 5.8, 27.45], [0.004, 0.0, 28.857], [1.914, 0.016, 30.306], [1.881, 1.885, 31.701], [0.002, 1.882, 33.06], [0.0, 3.842, 28.805], [1.883, 3.829, 30.333], [1.899, 5.799, 31.682], [0.003, 5.803, 33.058], [3.838, 0.086, 29.002], [5.768, 0.015, 30.306], [5.799, 1.889, 31.705], [3.837, 1.911, 33.084], [3.841, 3.755, 28.95], [5.799, 3.829, 30.333], [5.783, 5.795, 31.687], [3.837, 5.772, 33.086]]}, "superlattice_after_relaxing": {"cell_A": [[7.682, 0.0, 0.0], [0.0, 7.682, 0.0], [0.0, 0.0, 33.767]], "symbols": ["Si", "Ge", "Ge", "Ge", "Ge", "Ge", "Si", "Ge", "Si", "Ge", "Si", "Ge", "Ge", "Ge", "Ge", "Ge", "Si", "Si", "Si", "Ge", "Ge", "Ge", "Ge", "Si", "Si", "Ge", "Ge", "Si", "Ge", "Si", "Ge", "Si", "Si", "Ge", "Ge", "Ge", "Si", "Ge", "Si", "Ge", "Si", "Si", "Si", "Ge", "Si", "Ge", "Ge", "Si", "Ge", "Si", "Si", "Si", "Si", "Si", "Si", "Si", "Ge", "Ge", "Si", "Si", "Ge", "Si", "Si", "Si", "Si", "Si", "Si", "Ge", "Si", "Si", "Si", "Ge", "Ge", "Ge", "Si", "Ge", "Si", "Ge", "Si", "Sn", "Ge", "Si", "Si", "Si", "Ge", "Ge", "Si", "Si", "Si", "Si", "Si", "Ge", "Ge", "Ge", "Si", "Ge"], "positions_A": [[7.66, -0.017, 0.712], [1.922, 7.645, 2.097], [1.914, 1.934, 3.493], [7.646, 1.925, 4.915], [0.006, 0.005, 6.371], [1.934, 0.03, 7.817], [1.948, 1.92, 9.246], [0.02, 1.926, 10.646], [-0.002, 3.863, 0.654], [1.919, 3.881, 2.061], [1.944, 5.75, 3.529], [0.026, 5.756, 4.929], [7.656, 3.836, 6.393], [1.933, 3.813, 7.816], [1.945, 5.764, 9.25], [7.667, 5.757, 10.67], [3.866, -0.0, 0.72], [5.762, 0.013, 2.091], [5.768, 1.903, 3.466], [3.876, 1.926, 4.893], [3.834, 7.663, 6.326], [5.748, 7.675, 7.791], [5.73, 1.95, 9.214], [3.82, 1.925, 10.638], [3.846, 3.846, 0.673], [5.765, 3.83, 2.07], [5.738, 5.784, 3.513], [3.818, 5.756, 4.917], [3.865, 3.86, 6.349], [5.746, 3.847, 7.79], [5.733, 5.731, 9.219], [3.852, 5.759, 10.661], [7.654, 0.003, 12.053], [1.934, 7.653, 13.404], [1.933, 1.907, 14.847], [7.647, 1.901, 16.239], [0.003, 3.84, 12.062], [1.94, 3.872, 13.44], [1.956, 5.778, 14.86], [0.018, 5.779, 16.231], [3.866, 0.006, 11.999], [5.745, 0.028, 13.405], [5.745, 1.884, 14.822], [3.873, 1.878, 16.281], [3.836, 3.837, 12.0], [5.741, 3.811, 13.428], [5.723, 5.799, 14.828], [3.823, 5.799, 16.265], [-0.005, -0.005, 17.725], [1.952, -0.007, 19.088], [1.924, 1.882, 20.467], [0.002, 1.877, 21.795], [0.003, 0.028, 23.223], [1.888, 0.021, 24.626], [1.899, 1.906, 26.037], [0.008, 1.907, 27.416], [-0.008, 3.843, 17.664], [1.921, 3.843, 19.115], [1.907, 5.796, 20.486], [0.008, 5.8, 21.858], [0.027, 3.809, 23.188], [1.912, 3.817, 24.651], [1.81, 5.77, 25.943], [0.007, 5.776, 27.405], [3.844, -0.034, 17.702], [5.729, -0.019, 19.102], [5.757, 1.886, 20.469], [3.838, 1.909, 21.896], [3.841, 0.002, 23.323], [5.797, 0.021, 24.626], [5.785, 1.882, 26.061], [3.836, 1.872, 27.456], [3.847, 3.872, 17.656], [5.759, 3.855, 19.129], [5.774, 5.793, 20.512], [3.833, 5.771, 21.905], [3.816, 3.837, 23.295], [5.768, 3.818, 24.655], [5.873, 5.798, 25.969], [3.835, 5.804, 27.451], [0.008, 0.002, 28.848], [1.903, 0.021, 30.317], [1.862, 1.888, 31.721], [0.001, 1.903, 33.13], [0.004, 3.842, 28.796], [1.877, 3.827, 30.339], [1.892, 5.799, 31.687], [-0.01, 5.785, 33.064], [3.835, 0.092, 29.015], [5.781, 0.025, 30.303], [5.822, 1.89, 31.718], [3.841, 1.908, 33.062], [3.839, 3.751, 28.954], [5.807, 3.822, 30.327], [5.793, 5.796, 31.662], [3.854, 5.778, 33.056]]}, "run_times": ["r²SCAN+rVV10 relaxation of a strained layer in VASP, 2 runs (32 atoms): 873 to 1,713 s each on 16 vCPUs (AMD EPYC, Intel Xeon).", "r²SCAN and HSE06 levels of a strained layer in VASP, 2 runs (32 atoms): 1,530 to 2,712 s each on 16 vCPUs (AMD EPYC).", "r²SCAN levels of a strained layer, without and with spin–orbit coupling, in VASP, 2 runs (32 atoms): 330 to 920 s each on 16 vCPUs (AMD EPYC).", "r²SCAN relaxation of the superlattice in VASP (96 atoms): 942 s on 60 vCPUs (AMD EPYC)."]}